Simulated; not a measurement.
{"formula": "La4GaAl", "space_group": "C2/m", "property": "magnetic ground state among collinear orders", "method": {"name": "r²SCAN", "program": "dft", "known_error": "On metals with no moment on V to Ni or in an f shell in our tests, it told rightly whether a magnet has a net moment or is an antiferromagnet in 4 of 7, gave moments to 7 of 18 that have no magnetic order, and made weak magnets' moments several times too large. Its competing phases and elements may have used any of our builds. Put on one zero, their energies agreed within 0.13 meV per atom in nine of ten, but about one magnetic run in fifty ended in another state."}, "notes": ["The moments are spins alone, and a site's is that within a sphere whose radius is about 0.4 of its atom's shortest bond.", "A label such as La2 counts that element's sites, in the structure's order."], "caution": "Some of these results are doubtful; see the notes after them.", "structure": {"cell": {"a": 11.626, "b": 3.779, "c": 8.738, "beta": 112.16}, "sites": [["La", "4i", 0.3508, 0, 0.6797], ["La", "4i", 0.3556, 0, 0.1738], ["Ga", "2a", 0, 0, 0], ["Al", "2c", 0, 0, 0.5]], "relaxed_in": "r²SCAN", "starting_structure": "a calculated one from the Alexandria database"}, "values": {"magnetic_order": "antiferromagnetic", "kind_of_order_is_decided_in_this_method": true, "net_moment_μB_per_formula_unit": 0.0, "site_moments_μB": {"La2": [0.1, -0.1]}, "list_of_orders": [{"order": "the ground state's order (spins opposed in half of the La2–La2 pairs at 3.62 Å and all at 5.32 Å)", "energy_meV_per_magnetic_atom": -7.8}, {"order": "weak moments", "energy_meV_per_magnetic_atom": 0}, {"order": "spins opposed in none of the La2–La2 pairs at 3.62 Å and all at 5.32 Å", "energy_meV_per_magnetic_atom": 15.5}, {"order": "no moments", "energy_meV_per_magnetic_atom": 43}]}, "ground_state": {"method": "r²SCAN", "program": "dft", "energy_above_hull_meV_per_atom": 59}, "notes_on_the_results": {"notes": ["By their coarse meshes of k-points, the list's energies can be several meV off.", "Spins are opposed in half of the La2–La2 pairs at 3.63 Å and in all at 3.78 Å. The spins form (1 1 −1) layers 1.2 to 2.2 Å apart, two up and two down. Only some starts reach its moments, and DFT often gives such a metal moments that the real one lacks, so this one's may not be real.", "This is the lowest state found from 11 collinear starts. The list's distances and energies, per magnetic atom, are from rougher runs with fewer k-points, on the structure relaxed from parallel spins. With the two compared states relaxed and with the full k-points, this state lies 7.8 meV per magnetic atom below the state with weak moments. The atoms that count as magnetic here are half of the La.", "In its magnetic order, a distortion strains the crystal by up to 0.4%, which is averaged out in the structure that is given."]}}